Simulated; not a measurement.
{"formula": "Nb4Ir5Zn", "space_group": "P4/mmm", "property": "Bader charges", "method": {"name": "r²SCAN, with Bader's analysis of the density", "program": "our DFT code", "known_error": "In our tests on over 100 crystals, our DFT code's and VASP's mean charges of an element differed by 0.01 e in the median, and by about 0.3 e at most, in perchlorates, where our DFT code's match a calculation with all the electrons."}, "notes": ["Sites are numbered by element in the order of the structure's list, and are given only where an element's atoms differ by 0.05 e or more.", "A Bader charge is not an oxidation state: in a salt it's usually smaller, and in an alloy it also counts how the atoms share the space.", "Our own script averages the atoms' charges, and gives any maximum of the density on a bond between two like atoms of a non-metal or metalloid to those atoms.", "Electrons between the atoms, as in an electride, count as an atom's unless the density has a maximum there.", "The values leave out spin–orbit coupling."], "values": {"mean_charges_e": {"Nb": 1.28, "Ir": -1.13, "Zn": 0.53}, "charges_of_unlike_sites_e": {"Nb1": 1.24, "Nb2": 1.32, "Ir1": -1.25, "Ir2": -1.23, "Ir3": -0.96}, "mean_basin_volumes_Å3": {"Nb": 12.5, "Ir": 18.8, "Zn": 10.0}}, "structure": {"cell": {"a": 2.884, "c": 18.533}, "sites": [["Nb", "2g", 0, 0, 0.1033], ["Nb", "2g", 0, 0, 0.311], ["Ir", "1c", 0.5, 0.5, 0], ["Ir", "2h", 0.5, 0.5, 0.207], ["Ir", "2h", 0.5, 0.5, 0.4097], ["Zn", "1b", 0, 0, 0.5]], "relaxed_in": "r²SCAN", "starting_structure": "a calculated one from the Alexandria database"}, "ground_state": {"method": "r²SCAN", "program": "our DFT code", "energy_above_hull_meV_per_atom": 47, "magnetic_order": "none"}, "run_times": {"this_property": ["Our DFT code, r²SCAN single point with Bader charges (10 atoms, 576 k-points): 32 s on 4 vCPUs (AMD EPYC)."]}}